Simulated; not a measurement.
{"formula": "BiPtSbO6", "space_group": "P-31c", "property": "lattice thermal conductivity", "of": {"temperature_K": 600}, "method": {"name": "the phonons' Boltzmann equation with three-phonon, four-phonon and isotope scattering, and wave-like tunnelling between branches, on forces from r²SCAN", "program": "The DFT code, phono3py 4.13 and FourPhonon 1.3, with our own scripts for the force constants", "known_error": "In our test of r²SCAN near 300 K on 44 crystals that are bonded in three dimensions, it lay typically 13% above single crystals' measured values and 50% above polycrystals', and one in ten was off by a factor of 2."}, "notes": ["The crystal is taken as perfectly ordered, and any mixing of its elements on one kind of site, as in a solid solution, would usually lower the conductivity, and greatly if their masses differ widely.", "The conductivity is a mean over directions, for the perfect lattice as it is at 0 K, whether or not that survives to this temperature.", "The force constants were fitted to the forces in 78 randomly displaced supercells, with Born charges found by perturbation theory with r²SCAN.", "The strongest bonds set the cubic forces' share, which says little of a loosely held atom.", "The carriers' medians are weighted by the heat that each mode carries, and that of the free path needn't be the product of the other two. These medians follow whichever modes still carry the heat, so more scattering can raise them.", "Branches are counted from the lowest at each wavevector.", "The phonons' mesh has 405 wavevectors, and a listed mode's share of the heat is that of all its equivalent wavevectors together. The modes nearest Γ also stand for the longer waves that the mesh misses, so their shares, and those of the lowest frequencies, depend on the mesh.", "Tunnelling between branches is in the conductivity, and is left out of the shares of the heat and of the medians.", "Wavevectors q are in the reciprocal axes of the conventional cell.", "The vibrations are calculated without spin–orbit coupling, which can shift them with such heavy atoms.", "The remaining notes are on the crystal's structure and ground state.", "In our tests on compounds of Rh, Ir, Pd, Pt or Au with oxygen or a halogen, the gap in r²SCAN was typically 30 to 50% narrower than HSE06's, which may itself be too wide.", "With spin–orbit coupling a gap in r²SCAN is usually too narrow, so it needn't be nearer the real one than the gap without."], "structure": {"cell": {"a": 5.282, "c": 9.945}, "sites": [["Bi", "2b", 0, 0, 0], ["Pt", "2c", "1/3", "2/3", 0.25], ["Sb", "2d", "2/3", "1/3", 0.25], ["O", "12i", 0.0019, 0.3643, 0.6407]], "relaxed_in": "r²SCAN", "starting_structure": "a calculated one from the Alexandria database"}, "values": {"conductivity_W_per_m_K": 3.8, "conductivity_by_axis_W_per_m_K": {"a": 4.2, "b": 4.2, "c": 3.1}, "isotopically_pure_conductivity_W_per_m_K": 3.9, "conductivity_in_100_nm_grains_W_per_m_K": 3.1, "conductivity_by_axis_within_one_100_nm_grain_W_per_m_K": {"a": 3.4, "b": 3.4, "c": 2.6}, "frequency_below_which_heat_is_carried_in_100_nm_grains_cm-1": {"50%": 66, "90%": 219}, "percent_of_heat_by_the_lowest_three_branches_in_100_nm_grains": 52, "lattice_thermal_diffusivity_mm2_per_s": 1.3, "isochoric_heat_capacity_MJ_per_m3_K": 2.87, "heat_carriers": {"median_free_path_nm": 15, "median_speed_km_per_s": 2.2, "median_lifetime_ps": 7.5, "percent_of_heat_capacity_that_carries_half_the_heat": 1.6}, "frequency_below_which_heat_is_carried_cm-1": {"50%": 57, "90%": 195}, "percent_of_heat_by_frequency_cm-1": {"0 to 50": 37, "50 to 100": 37, "100 to 150": 10, "150 to 200": 6, "200 to 250": 3, "250 to 300": 2, "over 300": 4}, "percent_of_heat_by_branch": {"1": 22, "2": 18, "3": 20, "4": 5, "5": 5, "6": 2, "7 to 54": 28}, "modes_that_carry_the_most_heat": [{"branch": 3, "at": "q = (1/9, 0, 0)", "equivalent_wavevectors": 6, "frequency_cm-1": 45, "speed_km_per_s": 5.4, "lifetime_ps": 18, "percent_of_heat": 7.4}, {"branch": 3, "at": "q = (1/9, 0, 1/5)", "equivalent_wavevectors": 12, "frequency_cm-1": 54, "speed_km_per_s": 4.7, "lifetime_ps": 10, "percent_of_heat": 5.2}, {"branch": 1, "at": "q = (1/9, 0, 1/5)", "equivalent_wavevectors": 12, "frequency_cm-1": 24, "speed_km_per_s": 2.4, "lifetime_ps": 36, "percent_of_heat": 4.7}, {"branch": 1, "at": "q = (1/9, 0, 0)", "equivalent_wavevectors": 6, "frequency_cm-1": 20, "speed_km_per_s": 2.2, "lifetime_ps": 42, "percent_of_heat": 3.0}, {"branch": 2, "at": "q = (1/9, 0, 1/5)", "equivalent_wavevectors": 12, "frequency_cm-1": 29, "speed_km_per_s": 2.8, "lifetime_ps": 16, "percent_of_heat": 2.9}, {"branch": 1, "at": "q = (1/9, 0, 2/5)", "equivalent_wavevectors": 12, "frequency_cm-1": 35, "speed_km_per_s": 2.3, "lifetime_ps": 22, "percent_of_heat": 2.2}, {"branch": 2, "at": "q = (1/9, 0, 0)", "equivalent_wavevectors": 6, "frequency_cm-1": 25, "speed_km_per_s": 2.9, "lifetime_ps": 14, "percent_of_heat": 1.7}, {"branch": 2, "at": "q = (1/9, 1/9, 0)", "equivalent_wavevectors": 6, "frequency_cm-1": 38, "speed_km_per_s": 2.6, "lifetime_ps": 22, "percent_of_heat": 1.5}], "heat_capacity_weighted_anharmonic_linewidth_percent_of_frequency": 2.2, "cubic_forces_at_classical_thermal_displacements_percent_of_harmonic": 19, "four_phonon_percent_of_heat_carrying_phonons_scattering": 13, "tunnelling_percent_of_conductivity": 12}, "ground_state": {"method": "r²SCAN", "program": "dft", "energy_above_hull_meV_per_atom": 7, "magnetic_order": "none"}, "notes_on_the_results": {"notes": ["The conductivity would be 16% higher without four-phonon scattering, and 1% higher in the relaxation-time approximation.", "Our own correction for the longest sound waves, which phono3py's mesh samples poorly, gives 10% of the conductivity.", "The grains' walls are taken to scatter every phonon. The conductivity in grains includes 0.45 W/(m K) of tunnelling, which was calculated again with the walls' scattering added to the modes' widths. The values by axis within one grain include tunnelling.", "Tunnelling isn't calculated again for the mean values without four-phonon scattering and with one isotope of each element, but is held at 0.45 W/(m K).", "By the fitted force constants, the lowest optical mode at Γ is 79 cm⁻¹, moving the atoms mostly perpendicular to c, with 98% of its kinetic energy on Bi; and the lowest mode of the waves that double the cell, at M, is 43 cm⁻¹, with 45% of its kinetic energy on Bi, 23% on Sb, 19% on Pt and 13% on O. A mode can be low because its atoms are heavy, so these shares needn't show which atom is held most loosely.", "A separate calculation of its harmonic spectrum, by frozen waves, found no imaginary mode at its own wavevectors."]}, "run_times": {"this_property": ["Drawing of randomly displaced supercells: 2 s on 4 vCPUs (AMD EPYC).", "r²SCAN single point, 82 runs: from 7 s (54 atoms, 2×2×2 k-mesh) to 37 s (90 atoms, 12 k-points) on 16 vCPUs (AMD EPYC), summing to 25 min.", "r²SCAN DFPT permittivity and Born charges with their ground state (18 atoms, 75 k-points, further k-points of its own for the field's response): 16 s on 16 vCPUs (AMD EPYC).", "phono3py and FourPhonon, phonon Boltzmann transport with three-phonon scattering and randomly sampled four-phonon processes, after a fit of force constants to given forces (18 atoms, 405 three-phonon q-points): 3.5 min on 16 vCPUs (AMD EPYC).", "Together these used 7.7 vCPU-hours."]}}